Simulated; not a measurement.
{"formula": "CaLaRhCu", "space_group": "Amm2", "property": "orbital make-up of the electronic states", "method": {"name": "r²SCAN, with Löwdin's projections of the states", "program": "our DFT code", "known_error": "In our tests on 61 crystals, our DFT code and VASP agreed within 0.05 eV on a centre and 1 point on a share nine times in ten, but another choice of orbitals often changes a share by 10 to 60% of itself, and typically moves a centre by 0.1 eV, or by 0.3 for an early metal's d and 0.7 for a metal's p."}, "notes": ["Our DFT code projects the states on free atoms' orbitals, made orthogonal by Löwdin's method, and our own script averages over energy, so counts and shares are approximate.", "A shell's centre is the mean energy of the middle 80% of its filled states, over all its element's atoms, and its marks are the means around their 10% and 90% points. Its count includes its share of the bonds, so a formally empty shell has one too.", "Energies are from the Fermi level, and states are counted down to −12 eV, or −17 for La 5d. A shell may have gaps between its marks, so its centre is a mean and needn't be a level. Weight in a distant band can pull a mark far out, and the centre too.", "Densities of states are of both spins, and are converged to about 5%, except beside narrow peaks and in dips. Those at the Fermi level are averaged over about 0.1 eV, so beside a steep edge they take in its tail.", "The rest of the states lies in shells that aren't named, such as most elements' outer s, or in no orbital, as between the atoms. Most metals' empty p shells aren't projected on, so their neighbours' counts and shares take in part of that weight.", "The empty d shell of Ca is projected on for the shares, and not for the counts.", "The d shells of Ca and La are wide enough to take in part of the neighbours' states, so their weight in the filled states and at the Fermi level can be too high.", "The f shell of La is empty in the free atom, so its count is mixed in from other states, and its weight in the filled states and at the Fermi level depends much on the projection."], "values": {"filled_shells": {"La 5d": {"electrons_per_atom": 2.3, "centre_eV": -2.17, "lower_mark_eV": -3.9, "upper_mark_eV": -0.4}, "La 4f": {"electrons_per_atom": 0.2, "centre_eV": -1.95, "lower_mark_eV": -3.4, "upper_mark_eV": -0.4}, "Rh 4d": {"electrons_per_atom": 8.6, "centre_eV": -2.17, "lower_mark_eV": -3.5, "upper_mark_eV": -1.2}, "Cu 3d": {"electrons_per_atom": 9.7, "centre_eV": -3.12, "lower_mark_eV": -3.5, "upper_mark_eV": -2.1}}, "states_at_the_fermi_level_per_eV_per_atom": 0.54, "mean_states_per_eV_per_atom_in_ranges_from_the_fermi_level": {"−1.5 to 0 eV": 0.63, "−0.3 to 0 eV": 0.51, "0 to 0.3 eV": 0.65, "0 to 1.5 eV": 0.81}, "shares_at_the_fermi_level_percent": {"La 5d": 35, "Rh 4d": 15, "Ca 3d": 14, "La 4f": 3, "Cu 3d": 3, "the rest": 31}, "states_at_the_fermi_level_per_eV_per_atom_of_its_element": {"Ca 3d": 0.3, "La 5d": 0.76, "La 4f": 0.065, "Rh 4d": 0.32, "Cu 3d": 0.054}}, "structure": {"cell": {"a": 4.602, "b": 4.025, "c": 10.301}, "sites": [["Ca", "2a", 0, 0, 0], ["La", "2b", 0.5, 0, 0.2773], ["Rh", "2b", 0.5, 0, 0.5854], ["Cu", "2a", 0, 0, 0.7052]], "relaxed_in": "r²SCAN", "starting_structure": "a calculated one from the Alexandria database"}, "ground_state": {"method": "r²SCAN", "program": "our DFT code", "energy_above_hull_meV_per_atom": 74, "magnetic_order": "none"}, "notes_on_the_results": {"notes": ["Within 1.5 eV of the Fermi level the density of states, per eV and atom and averaged over about 0.1 eV, is highest (1.20) at the lower end of that range. Within 1.5 eV of the Fermi level it is lowest (0.14) at −0.55 eV.", "The remaining notes are on the crystal's structure and ground state.", "Another structure of this formula, one from Alexandria in space group Amm2 too but with its atoms arranged differently, lies 45 meV per atom below the crystal."]}, "run_times": {"this_property": ["Our DFT code, r²SCAN single point with density of states, 2 runs (4 atoms, 800 k-points, 4,536-point k-mesh for the density of states): 27 to 43 s each on 16 vCPUs (Intel Xeon).", "Of these, the runs added for the analysis of the shells (methods run: r²SCAN) used 7.2 vCPU-minutes.", "Of these, the runs added for the analysis of the Fermi level (methods run: r²SCAN) used 11 vCPU-minutes.", "A calculation may also rest on runs that weren't added for it."]}}